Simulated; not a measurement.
{"formula": "GeAs2O4", "space_group": "P2_1/c", "property": "point defect", "of": {"defect": "interstitial O"}, "method": {"name": "r²SCAN supercell at one k-point, searched from several starting structures in PBEsol, corrected for its size, and set against HSE06's band edges", "program": "VASP 6.6.1, with our DFT code for the band edges and the permittivity, and pydefect 0.10.1 for the correction"}, "notes": ["Charges from 0 to −2 were calculated, in a supercell of 84 atoms whose images lie 10.5 Å apart. There, at one mean-value k-point, away from Γ, VASP relaxed nine defect structures with PBEsol, and then, with r²SCAN, the best at each charge that the defect held. A relaxation stops, often at its first step in the second functional, once it is predicted to gain under 4 meV more in the first or 8 meV in the second, and that gain is counted. One that runs out of steps may have up to 50 meV left. The size correction (after Kumagai and Oba) uses a static permittivity of 7.8 to 16.6 by axis.", "Only its likeliest places were calculated, so a lower one may have been missed. Only the nearest neighbours are listed, so longer bonds may be left out. HSE06 often makes so wide a gap too narrow, by a few tenths of an eV or, in the widest, by over 2 eV, so levels may lie further from one edge or both than is given, and one just inside the true gap may be missed. The edges' error also passes into the formation energies of charged states, and of those with a shallow or localised carrier.", "The remaining notes are on the crystal's structure and ground state.", "The gap in r²SCAN is typically 20 to 30% too narrow, by our tests."], "caution": "Some of these results are doubtful; see the notes after them.", "structure": {"cell": {"a": 6.948, "b": 11.802, "c": 5.835, "beta": 110.27}, "sites": [["Ge", "4e", 0.0034, 0.1766, 0.4376], ["As", "4e", 0.2713, 0.5867, 0.7144], ["As", "4e", 0.3775, 0.1403, -0.0005], ["O", "4e", 0.1661, 0.703, 0.5212], ["O", "4e", 0.1737, 0.2269, 0.8097], ["O", "4e", 0.2173, 0.0172, 0.972], ["O", "4e", 0.4613, 0.1056, 0.7471]], "relaxed_in": "r²SCAN", "starting_structure": "a guess, made by putting other elements into another crystal's structure, and relaxing or resizing it with learned potentials"}, "values": {"host_band_gap_eV": 3.98, "stable_charges": [0, -2], "further_charges_may_be_stable": true, "transition_levels": [{"charges": "0/-2", "above_valence_band_eV": 1.93, "below_conduction_band_eV": 2.05}], "formation_energy_with_fermi_level_at_valence_band_top_eV": {"0": 1.22, "-2": 5.08}, "formation_energy_with_fermi_level_in_mid_gap_eV": 1.1, "growth_for_these_energies": {"favours_the_defect": "most", "chemical_potentials_from_elements_at_0_K_eV": {"O": -2.11}, "in_equilibrium_with": ["the phases into which the crystal would decompose, in its place", "elemental As", "solid As₂O₃ from the Materials Project"]}}, "ground_state": {"method": "r²SCAN", "program": "our DFT code", "energy_above_hull_meV_per_atom": 147, "magnetic_order": "none"}, "notes_on_the_results": {"notes": ["Aligned by the mean electrostatic potential, HSE06's valence-band top lies 0.36 eV below r²SCAN's, and its conduction-band bottom 0.37 eV above r²SCAN's, whose gap is 3.25 eV with the supercell's settings. Unless it is said below, a deep level stays put while those edges move, so its depth changes by that edge's shift.", "The level (0/−2) takes more than one electron at once (negative U), and there the charge −1 lies 0.22 eV higher with its hole self-trapped (and its self-interaction taken out).", "At a charge of −2, it has 1 As at 1.76 Å and 1 Ge at 1.88 Å, and one Ge atom has moved 0.7 Å towards it. At a charge of 0, it has 1 As at 1.64 Å.", "These energies put the crystal 147 meV per atom above its competing phases of other formulas, so it is taken as level with them, which narrows the chemical potentials' range or fixes them. From its element at 0 K, whatever else that would form, it costs 2.11 eV less.", "The following capture's numbers are only for information, and aren't settled, since one of its two states is never stable. At a charge of −1 the defect can capture an electron from the conduction-band bottom, which frees 2.27 eV. The atoms then move, by 4.7 amu^½ Å in mass-weighted distance, and give 1.29 eV to phonons, so the emission peaks at 0.98 eV. Of that relaxation, 0.33 eV is the correction for the cell's size, mostly for the ions' polarisation beyond it. The motion and its forces are only those within the cell. By the forces that set off that motion, the phonons' mean energy is 62 meV, and so the Huang–Rhys factor is 21. That makes the band 0.67 eV wide at half its height in the cold, and 0.73 eV at 300 K. The two states' parabolas cross 0.19 eV up, which is the classical barrier to capture without light. Any error in HSE06's gap passes into these energies. This capture is at the level (−1/−2), 1.71 eV above the valence-band top and 2.27 eV below the conduction-band bottom. That isn't among the levels above, since the state at a charge of −1 misses being stable by 0.22 eV where it comes nearest. In that state the hole traps itself. 29% of its orbital is on one As, with 42% in all on two O nearby. The As's 3 bonds to O, of 1.76 to 1.88 Å, shorten by between 0.00 and 0.07 Å. Another bond of 2.43 Å, between one As and one O, shortens by 0.41 Å.", "No run was made at a positive charge, since the search stops where PBEsol shows no level of the defect's own for more holes, so such a state isn't ruled out.", "With the Fermi level at the valence-band top, the formation energy is 3.38 eV at a charge of −1. By these runs that charge is never stable.", "O₂ is taken as no richer than at 1000 K and 1 bar, and all else is at 0 K. With the Fermi level less than 1.44 eV below the conduction-band bottom its energy is below zero, so it would form until it had pushed the Fermi level back. No growth is in equilibrium with so unstable a crystal. Its own atoms' chemical potentials are on average 0.15 eV higher than those that are used, and one element's may be many times that, which would shift the formation energies, but not the levels."], "on_the_method": {"known_error": "This sort of defect wasn't checked systematically, but donors' levels deeper than 0.1 eV were 0.4 eV from measured ones on average, and anion vacancies' 0.6 eV; formation energies were 0.5 eV off for Schottky and Frenkel pairs, nearly all in halides, and a like calculation of neutral oxygen vacancies was 0.8 eV off."}}, "run_times": {"this_property": ["Our DFT code, r²SCAN single point (28 atoms, 24 k-points): 35 s on 4 vCPUs (Intel Xeon).", "Our DFT code, HSE06 single point with band energies (28 atoms, 12 k-points, bands at 4 k-points): 1.8 min on 16 vCPUs (AMD EPYC).", "Our DFT code, r²SCAN single point with band energies (28 atoms, 48 k-points, bands at 4 k-points): 14 s on 16 vCPUs (Intel Xeon).", "Our DFT code, r²SCAN DFPT Γ-point phonons, permittivity and Born charges with their ground state (28 atoms, 24 k-points, further k-points of its own for the field's response): 50 s on 16 vCPUs (AMD EPYC).", "pydefect, finite-size charge corrections, 13 runs: 2 to 5 s each on 4 vCPUs (Intel Xeon), summing to 44 s.", "Its runs, timed or not, include those on the perfect crystal, and any on an element, but not those behind its hull of competing phases."]}}